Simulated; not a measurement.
{"formula": "BeIn2I4", "space_group": "P2_1", "property": "relaxed structure and formation energy", "method": {"name": "r²SCAN+rVV10", "program": "our DFT code"}, "notes": ["A learned potential took the relaxation's first steps, and DFT finished it. No distortion of lower symmetry was looked for, except any that an order of spins or orbitals brings, so the crystal may be unstable against one.", "The values with spin–orbit coupling rest on a further run, with no atom moved. All the others leave it out. In our tests on six compounds, our DFT code and VASP differed by 0.01 eV per atom on average in the coupling's effect on the formation energy.", "The hull is built from a list of measured and predicted phases of these elements, in the same method. Most of those were relaxed by a learned potential and then loosely by DFT, which in a few left the potential's cell as it was.", "A label such as In1 counts that element's sites, in the structure's order.", "The formation energy is relative to hcp Be, fcc In and solid I₂.", "Our list of phases has no other structure of this formula, so none was compared.", "The gap of a halide in r²SCAN+rVV10 is typically 25 to 35% too narrow, by our tests.", "With spin–orbit coupling a gap in r²SCAN+rVV10 is usually too narrow, so it needn't be nearer the real one than the gap without."], "structure": {"cell": {"a": 7.157, "b": 7.689, "c": 9.78, "beta": 109.98}, "sites": [["Be", "2a", 0.1974, 0, 0.2853], ["In", "2a", 0.2042, 0.4692, 0.5374], ["In", "2a", 0.2803, 0.4541, 0.0838], ["I", "2a", 0.0316, 0.7416, 0.7876], ["I", "2a", -0.0051, 0.7419, 0.2239], ["I", "2a", 0.3707, 0.0161, 0.5462], ["I", "2a", 0.4203, 0.0081, 0.1484]], "relaxed_in": "r²SCAN+rVV10", "before_relaxation": {"source": "a guess, made by putting other elements into another crystal's structure, and relaxing or resizing it with learned potentials", "space_group": "P2_1", "cell": {"a": 7.599, "b": 7.93, "c": 9.508, "beta": 108.51}, "sites": [["Be", "2a", 0.2034, 0, 0.2935], ["In", "2a", 0.2346, 0.4522, 0.5522], ["In", "2a", 0.2524, 0.4317, 0.0657], ["I", "2a", 0.0235, 0.7264, 0.7756], ["I", "2a", 0.0249, 0.7399, 0.2428], ["I", "2a", 0.3812, 0.0252, 0.5541], ["I", "2a", 0.4025, 0.0134, 0.1383]]}}, "values": {"formation_energy_eV_per_atom": -0.565, "energy_above_hull_meV_per_atom": 12, "cohesive_energy_eV_per_atom": 2.71, "band_gap_eV": 2.56, "gap_is_direct": false, "least_direct_gap_eV": 2.65, "density_g_per_cm3": 4.9, "volume_Å3_per_atom": 36.12, "magnetic_order": "none", "formation_energy_with_spin_orbit_eV_per_atom": -0.546, "band_gap_with_spin_orbit_eV": 2.44, "least_direct_gap_with_spin_orbit_eV": 2.53, "dimensions_of_bonding": 3, "is_polar": true, "nearest_neighbours_Å": {"Be–I": 2.41, "In–I": 3.33}, "neighbours": {"Be": "4 I (2 at 2.41, 1 at 2.42 and 1 at 2.43 Å) [BeI₄ tetrahedron, angles 106 to 113°]", "In1": "8 I at 3.33 to 3.93 Å and 1 Be at 3.84 Å [1 more I at 4.36 Å]", "In2": "7 I at 3.34 to 3.66 Å [1 more I at 4.37 Å]", "I1, I2 and I3": "1 Be at 2.41 to 2.43 Å and 4 In at 3.34 to 3.93 Å", "I4": "1 Be at 2.41 Å and 3 In (1 at 3.33, 1 at 3.57 and 1 at 3.64 Å)"}, "lowest_mixture_of_other_formulas": [{"formula": "InI", "space_group": "Cmcm", "share_of_atoms": 0.571, "formation_energy_eV_per_atom": -0.522, "structure_is_from": "the Materials Project"}, {"formula": "BeI2", "space_group": "I4_1/acd", "share_of_atoms": 0.429, "formation_energy_eV_per_atom": -0.65, "structure_is_from": "the Materials Project"}], "energy_above_that_mixture_meV_per_atom": 12}, "notes_on_the_results": {"notes": ["Through its 4 I, Be shares a face with 1 In, edges with 4 In, and corners with 4 In. Through its 8 I, In1 shares faces with 1 Be and 4 In, edges with 2 Be, and corners with 1 Be and 11 In. Through its 7 I, In2 shares faces with 2 In, edges with 2 Be and 2 In, and corners with 3 Be and 9 In.", "No moments survive from a start with parallel spins.", "The band gap is indirect, from a point near k = (0.47, 0, 0.11) to the zone-boundary point k = (0.5, 0, −0.5). At their nearest, the two edges' k-points lie 0.28 Å⁻¹ apart. The least direct gap lies at the zone-boundary point k = (0.5, 0, 0). Here k is in the reciprocal axes of the conventional cell."], "on_the_method": {"known_error": "On compounds with a large volume per atom in our tests, it missed measured formation enthalpies by 0.06 eV per atom and volumes by 1.7% on average. Its competing phases and elements may have used any of our builds. Put on one zero, their energies agreed within 0.13 meV per atom in nine of ten, but about one magnetic run in fifty ended in another state."}}, "run_times": {"relaxation_and_ground_state": ["The learned potential PET-MAD, first guess at the structure, which DFT may not use (14 atoms): 11 s on 4 vCPUs (AMD EPYC).", "Our DFT code, r²SCAN+rVV10 single point (14 atoms, 3×3×3 k-mesh, spin-polarised): 16 s on 16 vCPUs (Intel Xeon).", "Our DFT code, r²SCAN+rVV10 single point (14 atoms, 18 k-points): 17 s on 4 vCPUs (Intel Xeon).", "Our DFT code, r²SCAN+rVV10 relaxation, 2 runs (14 atoms): 14 s (3×3×3 k-mesh, 7 steps) and 23 s (72 k-points, 2 steps) on 16 vCPUs.", "Our DFT code, r²SCAN+rVV10 single point with band energies, 3 runs (14 atoms, 24 k-points): from 21 s (bands at 45 k-points) to 35 s (bands at 76 k-points) on 16 vCPUs (Intel Xeon), summing to 84 s.", "Our DFT code, r²SCAN+rVV10+SOC single point with band energies, 2 runs (14 atoms, 18 k-points): 25 s (with a search for the band edges over many further k-points) and 47 s (bands at 14 k-points) on 16 vCPUs (Intel Xeon).", "Together these used 58 vCPU-minutes."]}}